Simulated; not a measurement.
{"formula": "KMnHfS3", "space_group": "Cmcm", "property": "orbital make-up of the electronic states", "method": {"name": "r²SCAN, with Löwdin's projections of the states", "program": "our DFT code", "known_error": "In our tests on 61 crystals, our DFT code and VASP agreed within 0.05 eV on a centre and 1 point on a share nine times in ten, but another choice of orbitals often changes a share by 10 to 60% of itself, and typically moves a centre by 0.1 eV, or by 0.3 for an early metal's d and 0.7 for a metal's p."}, "notes": ["Our DFT code projects the states on free atoms' orbitals, made orthogonal by Löwdin's method, and our own script averages over energy, so counts and shares are approximate.", "A shell's centre is the mean energy of the middle 80% of its filled states, over all its element's atoms, and its marks are the means around their 10% and 90% points. Its count includes its share of the bonds, so a formally empty shell has one too.", "Energies are from the Fermi level, and states are counted down to −12 eV, or −17 for K 3p, Hf 5d and S 3p. A shell may have gaps between its marks, so its centre is a mean and needn't be a level. Weight in a distant band can pull a mark far out, and the centre too.", "Densities of states are of both spins, and are converged to about 5%, except beside narrow peaks and in dips. Those at the Fermi level are averaged over about 0.1 eV, so beside a steep edge they take in its tail.", "The empty d shell of K isn't projected on, though those of Ca, Sr and Ba are. So the other atoms' figures take in part of that weight, and can read up to about a fifth higher than they would beside one of those three.", "The rest of the states lies in shells that aren't named, such as most elements' outer s, or in no orbital, as between the atoms. Most metals' empty p shells aren't projected on, so their neighbours' counts and shares take in part of that weight.", "These states are calculated without spin–orbit coupling, which would split Hf 5d.", "The remaining notes are on the crystal's structure and ground state.", "Without a U, r²SCAN can turn an insulating sulfide or selenide with moments into a metal, as r²SCAN did GaV₄S₈ in our tests, though most such metals had no gap in HSE06 either.", "r²SCAN can give a metal moments that are too large, or that the real one lacks, and can choose the wrong order."], "caution": "The crystal's structure or ground state is in some doubt; see the notes after the results.", "structure": {"cell": {"a": 3.779, "b": 14.263, "c": 9.858}, "sites": [["K", "4c", 0, 0.2602, 0.25], ["Mn", "4c", 0, 0.5394, 0.25], ["Hf", "4a", 0, 0, 0], ["S", "4c", 0, 0.9397, 0.25], ["S", "8f", 0, 0.3785, 0.5473]], "relaxed_in": "r²SCAN", "starting_structure": "a calculated one from the Open Quantum Materials Database"}, "values": {"filled_shells": {"K 3p": {"electrons_per_atom": 6.0, "centre_eV": -15.28, "lower_mark_eV": -15.5, "upper_mark_eV": -14.9}, "Mn 3d": {"electrons_per_atom": 5.5, "centre_eV": -3.36, "lower_mark_eV": -5.5, "upper_mark_eV": -1.3}, "Hf 5d": {"electrons_per_atom": 2.9, "centre_eV": null, "lower_mark_eV": null, "upper_mark_eV": -0.6}, "S 3p": {"electrons_per_atom": 4.8, "centre_eV": -4.52, "lower_mark_eV": -6.2, "upper_mark_eV": -2.5}}, "states_at_the_fermi_level_per_eV_per_atom": 0.21, "mean_states_per_eV_per_atom_in_ranges_from_the_fermi_level": {"−1.5 to 0 eV": 0.17, "−0.3 to 0 eV": 0.18, "0 to 0.3 eV": 0.29, "0 to 1.5 eV": 0.4}, "shares_at_the_fermi_level_percent": {"Hf 5d": 51, "Mn 3d": 29, "S 3p": 11, "the rest": 9}, "states_at_the_fermi_level_per_eV_per_atom_of_its_element": {"Mn 3d": 0.37, "Hf 5d": 0.64, "S 3p": 0.047}}, "ground_state": {"method": "r²SCAN", "program": "our DFT code", "energy_above_hull_meV_per_atom": 34, "magnetic_order": "ferromagnetic", "kind_of_order_is_decided_in_this_method": false}, "notes_on_the_results": {"notes": ["Part of Hf 5d lies far down, among the s bands, which pull its lower mark down to −11.7 eV, and can pull its centre too, which comes out at −4.59 eV, so neither is given as a value.", "Within 1.5 eV of the Fermi level the density of states, per eV and atom and averaged over about 0.1 eV, is highest (0.71) at +1.35 eV. Within 1.5 eV of the Fermi level it is lowest (0.081) at −1.10 eV.", "The remaining notes are on the crystal's structure and ground state.", "The magnetic order is undecided, since the lowest states are too close to rank with confidence."]}, "run_times": {"this_property": ["Our DFT code, r²SCAN single point with density of states (12 atoms, 400 k-points, 2,268-point k-mesh for the density of states, spin-polarised): 3.8 min on 16 vCPUs (Intel Xeon)."]}}